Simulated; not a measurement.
{"reaction": "SiEtCl3 → SiCl3 + Et", "what": "Loss of Et from trichloro(ethyl)silane as a radical, in the gas", "ligands": {"Et": "ethyl"}, "about": "Each species is calculated as one uncharged molecule in vacuum, in its lowest form found, whatever its form in a real solid, liquid or vapour. Molecules are chosen to fill series, and some have never been made.", "series": ["Loss of Et from MEtCl3 as a radical, in the gas", "Loss of X from SiCl3X as a radical, in the gas", "Loss of Et from SiEtZ3 as a radical, in the gas"], "method": {"program": "The DFT code, in Gaussian basis sets, with all electrons and scalar relativity (X2C).", "structures": "Shapes, conformers and spins were searched with the learned potential OrbMol-v2. The lowest few of each spin were then relaxed in PBE0-D3(BJ), which also gave the harmonic vibrations. That used x2c-TZVPPall on C and H, and the energies' basis on other atoms.", "energies": "Single points on those structures, each with a search for lower electronic states, in x2c-TZVPPall (quadruple zeta from K on) with added diffuse functions, and with no counterpoise correction. Open shells are unrestricted, and so is a singlet where that lowers it. Each species has the spin that is lowest in ωB97M-V, which is the main method. ωB97M(2) is a double hybrid.", "CCSD(T)": "On restricted Hartree–Fock orbitals, in x2c-TZVPPall, plus MP2's change on going to x2c-QZVPPall with added diffuse functions. Hf to Hg instead have cc-pwCVTZ-PP and cc-pwCVQZ-PP, with core potentials. The valence is correlated, with any shells just under it, and the rest is frozen. It isn't extrapolated to a complete basis.", "thermal_terms": "An ideal gas at 1 bar, of rigid rotors with PBE0-D3(BJ)'s unscaled harmonic vibrations. The entropy of modes under about 100 cm⁻¹ is damped by Grimme's formula. Only one conformer counts, so entropies and free energies of floppy molecules are rough. All the methods share these terms, and the spin–orbit shift.", "charges_and_bond_orders": "Intrinsic charges and spin populations come from the DFT code's own form of intrinsic atomic orbitals, and bond orders are Wiberg–Mayer indices in similar orbitals.", "spin_orbit_coupling": "Only degenerate radicals' first-order lowering is counted, from their PBE0 orbitals, or for a free atom from the DFT code's built-in PBE atom."}, "check_against_measurements": "On 36 measured main-group bond enthalpies (nearly all to H, halogens or alkyls, and none of them to Ga or In), ωB97M-V is off by a mean of 10 kJ/mol (3.1%), and passes the marks that were set beforehand. Its changes between like molecules are 18% off, and 40 of the 40 clear ones have the right sign. The other methods' mean errors are PBE0-D3(BJ) 4.7% on 39, r²SCAN-D4 5.4% on 39, ωB97M(2) 3.3%, CCSD(T) 3.3% on 38. Cases that the two ωB97M functionals were probably fitted to don't count for those.", "check_of_the_search": "Of 139 random reactions that were searched again, with 2.5 times the effort and other random starts, 0 of 263 species and 2 of 32 saddles came out over 4 kJ/mol lower. The largest fall in a barrier was 41 kJ/mol (13%). The reaction enthalpies moved by a mean of 0.1 kJ/mol (0.04%). That leaves out 1 whose repeat hadn't ended.", "products_less_reactants": {"enthalpy_at_298_K_kJ_per_mol": {"ωB97M-V": 385.1, "PBE0-D3(BJ)": 362.2, "r²SCAN-D4": 343.0, "ωB97M(2)": 387.7, "CCSD(T)": 380.5}, "agreement": "The 5 values agree on its sign. They span 45 kJ/mol, or 12% of ωB97M-V's.", "its_parts_kJ_per_mol": {"ωB97M-V electronic energy": 399.8, "spin–orbit shift": 0.0, "PBE0-D3(BJ) zero-point energy": -18.7, "heating to 298 K": 4.0}, "PBE0-D3(BJ)_entropy_at_298_K_J_per_mol_K": 189, "ωB97M-V_Gibbs_energy_at_1_bar_kJ_per_mol": {"298 K": 329, "500 K": 289, "700 K": 251}, "D3(BJ)_dispersion's_part_of_PBE0's_value_kJ_per_mol": 12.6}, "the_broken_bond_in_PBE0-D3(BJ)": {"ligand": "Et", "distances_Å": {"Si–C": 1.848}, "bond_order": 0.86, "relaxed_force_constant_N_per_m": 300, "ligand's_intrinsic_charge_e": -0.23, "ligand's_Bader_charge_e": -0.62, "electronic_energy_to_part_the_unrelaxed_fragments_kJ_per_mol": 408, "their_relaxation_afterwards_kJ_per_mol": {"the rest": -1, "the ligand": -32}}, "ceilings_on_the_rate": {"method": "A rough ceiling, as no path was searched: the equilibrium constant, times the rate at which the two products would rejoin if every collision of hard spheres 5 Å across did so, and at most kT/h. A barrier to rejoining, a change of spin or the need to line up makes the real rate lower, perhaps by powers of ten. It's the forward rate alone, in the high-pressure limit, so a small molecule at a reactor's pressure can be far slower, and a surface far faster. The rates aren't checked against measurements, and an error of 10 kJ/mol changes one 8-fold at 300 °C. The methods share their entropies, whose error can be tenfold too, and isn't in the spread.", "200 °C": {"log10_of_the_rate_per_s": {"ωB97M-V": -22.6, "PBE0-D3(BJ)": -20.1, "r²SCAN-D4": -18.0, "ωB97M(2)": -22.9, "CCSD(T)": -22.1}, "spread_across_methods_in_powers_of_ten": 4.9, "in_ωB97M-V": {"set_by": "the products' parting", "ΔH_kJ_per_mol": 385, "log10_of_the_prefactor_of_exp(−ΔH/RT)_per_s": 19.8}}, "300 °C": {"log10_of_the_rate_per_s": {"ωB97M-V": -15.2, "PBE0-D3(BJ)": -13.1, "r²SCAN-D4": -11.4, "ωB97M(2)": -15.5, "CCSD(T)": -14.8}, "spread_across_methods_in_powers_of_ten": 4.1, "in_ωB97M-V": {"set_by": "the products' parting", "ΔH_kJ_per_mol": 384, "log10_of_the_prefactor_of_exp(−ΔH/RT)_per_s": 19.8}}, "400 °C": {"log10_of_the_rate_per_s": {"ωB97M-V": -10.0, "PBE0-D3(BJ)": -8.3, "r²SCAN-D4": -6.8, "ωB97M(2)": -10.2, "CCSD(T)": -9.7}, "spread_across_methods_in_powers_of_ten": 3.5, "in_ωB97M-V": {"set_by": "the products' parting", "ΔH_kJ_per_mol": 383, "log10_of_the_prefactor_of_exp(−ΔH/RT)_per_s": 19.7}}}, "species": [{"species": "SiEtCl3", "name": "trichloro(ethyl)silane", "formula": "C2H5Cl3Si", "spin": "singlet", "starts_relaxed": {"by the learned potential": 16, "by DFT, until clearly higher": 1}, "in_PBE0-D3(BJ)": {"bonds_to_the_centre": [{"ligand": "Et", "count": 1, "distances_Å": {"Si–C": 1.848}, "bond_order": 0.86, "relaxed_force_constant_N_per_m": 300, "ligand's_intrinsic_charge_e": -0.23}, {"ligand": "Cl", "count": 3, "distances_Å": {"Si–Cl": 2.042}, "bond_order": 0.89, "relaxed_force_constant_N_per_m": 283, "ligand's_intrinsic_charge_e": -0.31}], "angles_degrees": {"C–Si–Cl": [111], "Cl–Si–Cl": [108]}, "centre's_charge_e": {"intrinsic": 1.15, "Bader": 2.9}, "dipole_moment_D": 2.15, "highest_filled_level_eV": -8.97, "orbital_gap_eV": 8.58, "zero_point_energy_kJ_per_mol": 187.7, "entropy_at_298_K_J_per_mol_K": 386, "strongest_harmonic_infrared_bands_[cm⁻¹,km/mol]": [[574, 116], [602, 180], [712, 71], [724, 72], [3132, 28]], "atoms_Å": "Si 0.000 0.000 0.000; C -2.528 0.455 -1.196; C -1.837 -0.202 -0.006; H -2.345 1.530 -1.218; H -3.607 0.302 -1.149; H -2.174 0.038 -2.140; H -2.035 -1.278 0.023; H -2.202 0.208 0.940; Cl 0.512 1.976 0.050; Cl 0.825 -0.824 -1.676; Cl 0.815 -0.915 1.631"}}, {"species": "SiCl3", "name": "silicon trichloride", "formula": "Cl3Si", "spin": "doublet", "⟨S²⟩_in_ωB97M-V": 0.752, "starts_relaxed": {"by the learned potential": 16, "by DFT, until clearly higher": 3}, "in_PBE0-D3(BJ)": {"bonds_to_the_centre": [{"ligand": "Cl", "count": 3, "distances_Å": {"Si–Cl": 2.043}, "bond_order": 0.97, "relaxed_force_constant_N_per_m": 277, "ligand's_intrinsic_charge_e": -0.28}], "angles_degrees": {"Cl–Si–Cl": [109]}, "centre's_charge_e": {"intrinsic": 0.83, "Bader": 2.2}, "centre's_intrinsic_spin_population": 0.73, "dipole_moment_D": 0.56, "highest_filled_level_eV": -7.11, "orbital_gap_eV": 3.62, "zero_point_energy_kJ_per_mol": 13.2, "entropy_at_298_K_J_per_mol_K": 320, "strongest_harmonic_infrared_bands_[cm⁻¹,km/mol]": [[162, 2], [237, 5], [470, 19], [586, 336]], "atoms_Å": "Si 0.000 0.000 0.000; Cl 1.492 -1.090 -0.872; Cl 0.584 1.951 0.158; Cl -0.384 -0.747 1.862"}}, {"species": "Et", "name": "ethyl radical", "formula": "C2H5", "smiles": "[CH2]C", "spin": "doublet", "⟨S²⟩_in_ωB97M-V": 0.753}], "run_times": ["search over shapes, conformers and spins, with the learned potential OrbMol-v2, 3 runs (4 to 11 atoms): 11 to 30 s each on 4 vCPUs (AMD EPYC, Intel Xeon).", "PBE0-D3(BJ) relaxations and vibrations, in the DFT code, 3 runs (4 to 11 atoms): 20 to 173 s each on 4 vCPUs (AMD EPYC).", "single points in four functionals, with PBE0's charges and bond orders, in the DFT code, 3 runs (4 to 11 atoms): 15 to 98 s each on 4 vCPUs (AMD EPYC).", "CCSD(T) in a triple-zeta basis, and MP2 in a quadruple-zeta one, in the DFT code (11 atoms): 52 s on 16 vCPUs (AMD EPYC).", "CCSD(T) in a triple-zeta basis, and MP2 in a quadruple-zeta one, in the DFT code (4 atoms): 19 s on 8 vCPUs (AMD EPYC).", "CCSD(T) in a triple-zeta basis, and MP2 in a quadruple-zeta one, in the DFT code (7 atoms): 9 s on 4 vCPUs (AMD EPYC).", "PBE0-D3(BJ) single points of the two unrelaxed fragments, in the DFT code (4 atoms): 8 s on 4 vCPUs (AMD EPYC)."]}